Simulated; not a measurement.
{"material": "NbB₂ on AlGaN₂(10-10)", "family": "contacts to nitride semiconductors", "design": {"semiconductor": "AlGaN2", "face": "(10-10)", "contact": "NbB2"}, "name": "NbB₂ on AlGaN₂(10-10)", "semiconductor": "AlGaN2", "semiconductor_face": "(10-10)", "contact": "NbB2", "contact_structure": "AlB₂ type", "contact_space_group": "P6/mmm", "spin": "none, so any magnetic order is left out", "terminating_element": null, "segregated_element": null, "method": "Periodic cells of alternating semiconductor and contact, each with two interfaces and its own orientation of the contact, which takes the strain. The learned potential PET-MAD chose each cell's endings and arrangement. Our DFT code then relaxed all but the semiconductor's middle in r²SCAN (PAW, 480 eV). A barrier joins r²SCAN's Fermi level to the bulk's HSE06 band edges through the electrostatic potential in that middle, with spin–orbit coupling in the valence edge. It is the named face's, and the interface energy is the mean of that face's and the opposite one's. The interface energy is against the bulk semiconductor and the strained contact, whose strain energy is the learned potential's, at the chemical potentials given, which are in the middle of any range that is left free, and against the pure element for any added atoms. That with no reservoir has each cell at the potentials that favour it least, of those that the two crystals allow with the difference between the two mixed elements held as given. A relaxation has settled once its forces are under 0.12 eV/Å and the next step promises under 0.03 eV, or once they are under 0.35 eV/Å and two steps have gained under 0.03 eV.", "check_against_measurements": {"summary": "This method failed its comparison with measurements on such contacts. Against published electron barriers of 13 contacts on GaN and AlN, it was 1.16 eV off (root mean square), though studies of n-type and p-type layers differ by more than that among themselves. Within one study, the difference between two contacts was 1.00 eV off, which is worse than the 0.42 eV of predicting none. AlGaN₂, BN, most compounds and interface energies are unchecked. That comparison came before the search was made to favour stoichiometric faces, and a rerun of most of its cases was still worse than predicting none. The calculated gaps of GaN and AlN are 3.15 and 5.61 eV, against a measured 3.43 (Liu et al., MRS Proceedings) and 6.02 (Physical Review B 82, 075208, 2010). So these values are this method's, and aren't known to be a real contact's.", "properties": {}}, "notes": ["this face is nonpolar, but the ordered crystal's two sides differ, so the barrier is one side's, and is rough, as the potential's slope in the semiconductor's middle is followed in a straight line to the face", "every interface is clean and at 0 K; the search lets the outer 3 to 4 Å of each crystal mix, which for a reactive metal can take up most or all of the contact, as that may be only 11 Å thick", "the search is short and can miss the lowest arrangement, and the barriers have no image lowering or band bending", "the k-mesh is shifted to leave out the zone's centre, so states at a band's very edge aren't sampled; a negative barrier means that the Fermi level lies in the band, and its size is rough", "VASP supplied the band edges' small steps from the k-mesh to the true extrema, and the spin–orbit shift", "the two mixed elements' chemical potentials differ as the energies of formation of AlN and GaN do, or as nearly as the contact allows", "in choosing the cells, any more or less N than a stoichiometric face has was priced at whichever end of the semiconductor's range of chemical potentials favours it least", "AlGaN₂ is an ordered crystal, which stands for the alloy with equal parts"], "electron_barrier_eV": 1.35, "hole_barrier_eV": 2.83, "hse06_band_gap_eV": 4.18, "interface_energy_J_per_m2": 1.78, "interface_energy_with_no_reservoir_J_per_m2": 2.58, "values_are": "means over the cells", "cells_without_a_result": 0, "barrier_standard_error_eV": 0.31, "barrier_standard_error_is": "from these cells' scatter", "chemical_potentials_against_the_elements_eV": {"Al": -2.6, "Ga": -0.65, "N": -0.65, "Nb": -1.13, "B": -0.57}, "cells": [{"contact_face": "(10-10)", "contact_strains_percent": [2.2, 1.4], "area_angstrom2": 64.1, "formula": "Al32B58Ga36N68Nb30", "electron_barrier_eV": 1.66, "hole_barrier_eV": 2.52, "interface_energy_J_per_m2": 1.87, "rough_electron_barrier_at_the_opposite_face_eV": 1.94, "k_mesh": [4, 4, 1], "largest_force_eV_per_angstrom": 0.212, "relaxation_settled": true, "thickest_mixed_layer_angstrom": 0.0, "contact_atoms": 88, "contact_atoms_over_3.6_angstrom_from_the_semiconductors": 58, "structure_from_the_learned_potential": {"lattice_angstrom": [[6.291, 0.0, 0.0], [0.0, 10.195, 0.0], [-1.183, -2.518, 37.11]], "species": ["Nb", "Nb", "Nb", "Nb", "Nb", "Nb", "B", "B", "B", "B", "B", "B", "B", "B", "B", "B", "B", "B", "Nb", "Nb", "Nb", "Nb", "Nb", "Nb", "B", "N", "N", "Ga", "Ga", "Ga", "Ga", "N", "N", "Al", "Al", "N", "N", "Al", "N", "N", "Al", "N", "N", "Ga", "Ga", "N", "N", "Ga", "Ga", "Al", "N", "Al", "N", "Al", "N", "Al", "N", "Ga", "N", "Ga", "N", "Ga", "N", "Ga", "N", "Al", "N", "Al", "N", "Al", "N", "Al", "N", "Ga", "N", "Ga", "N", "Ga", "N", "Ga", "N", "Al", "N", "Al", "N", "Al", "N", "Al", "N", "Ga", "N", "Ga", "N", "Ga", "N", "Ga", "N", "Al", "N", "Al", "N", "Al", "N", "Al", "N", "Ga", "N", "Ga", "N", "Ga", "N", "Ga", "N", "Al", "N", "Al", "N", "Al", "N", "Al", "N", "Ga", "N", "Ga", "N", "Ga", "N", "Ga", "N", "Al", "Al", "Al", "Al", "N", "N", "N", "N", "N", "N", "N", "N", "Ga", "Ga", "Ga", "Ga", "Al", "Al", "Al", "N", "N", "Al", "N", "N", "N", "N", "N", "N", "Ga", "Ga", "Ga", "Ga", "B", "B", "B", "B", "B", "B", "B", "B", "B", "Nb", "Nb", "Nb", "Nb", "Nb", "Nb", "B", "B", "B", "B", "B", "B", "B", "B", "B", "B", "B", "B", "Nb", "Nb", "Nb", "Nb", "Nb", "Nb", "B", "B", "B", "B", "B", "B", "B", "B", "B", "B", "B", "B", "Nb", "Nb", "Nb", "Nb", "Nb", "Nb", "B", "B", "B", "B", "B", "B", "B", "B", "B", "B", "B", "B"], "cartesian_positions_angstrom": [[4.339, 0.303, -14.753], [1.199, 0.304, -14.749], [4.324, 3.658, -14.755], [1.184, 3.658, -14.75], [4.324, 7.158, -14.741], [1.184, 7.158, -14.736], [5.887, 5.403, -13.903], [2.733, 5.405, -13.892], [5.915, 1.962, -13.83], [2.771, 1.976, -13.817], [5.914, 8.844, -13.806], [2.771, 8.833, -13.794], [4.306, 5.402, -13.048], [1.15, 5.4, -13.01], [4.348, 2.001, -12.963], [1.203, 2.009, -12.963], [1.204, 8.814, -12.941], [4.348, 8.822, -12.939], [5.886, 3.78, -12.191], [5.883, 7.008, -12.157], [2.753, 3.811, -12.15], [2.752, 6.976, -12.116], [5.958, 0.331, -11.995], [2.824, 0.329, -11.992], [1.022, 5.379, -11.095], [5.947, 5.336, -10.558], [2.349, 5.374, -10.503], [1.275, 8.453, -10.484], [4.414, 8.385, -10.471], [4.436, 2.388, -10.454], [1.324, 2.36, -10.434], [4.442, 0.362, -10.404], [1.296, 0.356, -10.395], [4.958, 5.06, -8.793], [1.761, 5.057, -8.696], [4.675, 3.174, -8.676], [1.521, 3.154, -8.653], [4.649, 10.235, -8.525], [1.53, 8.356, -8.566], [4.678, 8.359, -8.559], [1.504, 10.236, -8.51], [3.315, 5.653, -7.785], [0.142, 5.66, -7.755], [3.124, 7.603, -7.737], [6.27, 7.612, -7.728], [3.085, 0.62, -7.677], [6.223, 0.615, -7.675], [3.11, 2.57, -7.704], [6.246, 2.562, -7.699], [3.137, -0.004, -5.875], [3.138, 8.295, -5.918], [3.176, 5.119, -5.924], [3.14, 3.226, -5.906], [-0.01, -0.002, -5.873], [-0.007, 8.299, -5.912], [0.018, 5.117, -5.911], [-0.008, 3.224, -5.904], [1.573, 7.647, -4.994], [1.573, 5.681, -4.994], [1.573, 2.55, -4.994], [1.573, 0.584, -4.994], [4.718, 7.647, -4.994], [4.718, 5.681, -4.994], [4.718, 2.55, -4.994], [4.718, 0.584, -4.994], [4.718, 0.012, -3.178], [4.718, 8.314, -3.178], [4.718, 5.109, -3.178], [4.718, 3.217, -3.178], [1.573, 0.012, -3.178], [1.573, 8.314, -3.178], [1.573, 5.109, -3.178], [1.573, 3.217, -3.178], [3.145, 7.647, -2.27], [3.145, 5.681, -2.27], [3.145, 2.55, -2.27], [3.145, 0.584, -2.27], [0.0, 7.647, -2.27], [0.0, 5.681, -2.27], [0.0, 2.55, -2.27], [0.0, 0.584, -2.27], [0.0, 0.012, -0.454], [0.0, 8.314, -0.454], [0.0, 5.109, -0.454], [0.0, 3.217, -0.454], [3.145, 0.012, -0.454], [3.145, 8.314, -0.454], [3.145, 5.109, -0.454], [3.145, 3.217, -0.454], [4.718, 7.647, 0.454], [4.718, 5.681, 0.454], [4.718, 2.55, 0.454], [4.718, 0.584, 0.454], [1.573, 7.647, 0.454], [1.573, 5.681, 0.454], [1.573, 2.55, 0.454], [1.573, 0.584, 0.454], [1.573, 0.012, 2.27], [1.573, 8.314, 2.27], [1.573, 5.109, 2.27], [1.573, 3.217, 2.27], [4.718, 0.012, 2.27], [4.718, 8.314, 2.27], [4.718, 5.109, 2.27], [4.718, 3.217, 2.27], [0.0, 7.647, 3.178], [0.0, 5.681, 3.178], [0.0, 2.55, 3.178], [0.0, 0.584, 3.178], [3.145, 7.647, 3.178], [3.145, 5.681, 3.178], [3.145, 2.55, 3.178], [3.145, 0.584, 3.178], [3.145, 0.012, 4.994], [3.145, 8.314, 4.994], [3.145, 5.109, 4.994], [3.145, 3.217, 4.994], [0.0, 0.012, 4.994], [0.0, 8.314, 4.994], [0.0, 5.109, 4.994], [0.0, 3.217, 4.994], [1.572, 7.649, 5.892], [1.571, 5.683, 5.897], [1.569, 2.557, 5.917], [1.571, 0.594, 5.896], [4.719, 7.649, 5.892], [4.719, 5.683, 5.896], [4.722, 2.557, 5.917], [4.719, 0.594, 5.896], [4.722, 5.104, 7.697], [1.571, 5.104, 7.698], [4.722, 10.219, 7.694], [1.571, 10.218, 7.694], [1.568, 8.318, 7.71], [4.723, 8.319, 7.71], [4.73, 3.214, 7.768], [1.562, 3.214, 7.769], [3.146, 5.673, 8.582], [3.146, 0.614, 8.588], [6.291, 0.622, 8.603], [6.291, 5.655, 8.606], [3.145, 7.636, 8.589], [6.291, 7.628, 8.601], [3.146, 2.569, 8.665], [6.291, 2.573, 8.721], [3.146, 10.22, 10.352], [0.002, 10.233, 10.368], [3.146, 5.122, 10.38], [3.145, 8.356, 10.381], [6.29, 8.364, 10.387], [6.291, 5.11, 10.421], [3.146, 3.218, 10.519], [6.29, 3.204, 10.698], [4.713, 5.812, 11.16], [1.579, 5.811, 11.16], [4.712, 0.536, 11.286], [1.581, 0.538, 11.286], [4.716, 7.834, 11.332], [1.573, 7.834, 11.332], [1.652, 2.567, 11.613], [4.639, 2.563, 11.614], [1.577, 9.99, 12.613], [4.72, 9.988, 12.612], [4.716, 6.03, 12.625], [1.577, 6.029, 12.625], [0.004, 9.857, 13.494], [3.15, 2.848, 13.514], [3.15, 9.812, 13.491], [0.002, 6.124, 13.5], [3.148, 6.168, 13.5], [4.721, 8.001, 14.212], [1.574, 8.001, 14.212], [1.607, 4.557, 14.441], [4.69, 4.558, 14.442], [4.696, 1.208, 14.474], [1.605, 1.206, 14.476], [3.148, 2.883, 15.26], [0.002, 9.685, 15.231], [0.003, 2.89, 15.267], [3.148, 9.691, 15.231], [0.001, 6.28, 15.228], [3.147, 6.278, 15.229], [4.723, 9.67, 16.118], [4.721, 6.289, 16.11], [4.726, 2.889, 16.166], [1.573, 9.67, 16.118], [1.572, 6.289, 16.109], [1.568, 2.889, 16.166], [3.148, 7.981, 16.988], [3.147, 4.578, 17.037], [3.148, 1.197, 17.05], [0.002, 7.98, 16.986], [0.002, 4.583, 17.039], [0.002, 1.193, 17.05], [4.721, 9.67, 17.903], [4.72, 6.29, 17.899], [4.717, 2.888, 17.937], [1.574, 9.671, 17.903], [1.574, 6.289, 17.899], [1.575, 2.888, 17.936], [3.148, 9.671, 18.792], [3.147, 6.291, 18.791], [3.145, 2.889, 18.822], [0.003, 9.67, 18.793], [0.002, 6.292, 18.792], [0.0, 2.888, 18.815], [1.576, 7.98, 19.679], [1.572, 4.603, 19.701], [1.573, 1.175, 19.699], [4.722, 7.98, 19.679], [4.72, 4.604, 19.7], [4.719, 1.174, 19.698], [3.148, 9.663, 20.573], [3.148, 6.298, 20.578], [3.142, 2.889, 20.591], [0.004, 9.662, 20.574], [0.004, 6.299, 20.579], [-0.003, 2.889, 20.582], [1.579, 9.658, 21.468], [1.579, 6.304, 21.476], [1.562, 2.889, 21.459], [4.723, 9.656, 21.465], [4.723, 6.306, 21.474], [4.716, 2.888, 21.456]]}, "structure_relaxed_in_r2scan": {"lattice_angstrom": [[6.291, 0.0, 0.0], [0.0, 10.195, 0.0], [-1.175, -2.524, 37.108]], "species": ["Nb", "Nb", "Nb", "Nb", "Nb", "Nb", "B", "B", "B", "B", "B", "B", "B", "B", "B", "B", "B", "B", "Nb", "Nb", "Nb", "Nb", "Nb", "Nb", "B", "N", "N", "Ga", "Ga", "Ga", "Ga", "N", "N", "Al", "Al", "N", "N", "Al", "N", "N", "Al", "N", "N", "Ga", "Ga", "N", "N", "Ga", "Ga", "Al", "N", "Al", "N", "Al", "N", "Al", "N", "Ga", "N", "Ga", "N", "Ga", "N", "Ga", "N", "Al", "N", "Al", "N", "Al", "N", "Al", "N", "Ga", "N", "Ga", "N", "Ga", "N", "Ga", "N", "Al", "N", "Al", "N", "Al", "N", "Al", "N", "Ga", "N", "Ga", "N", "Ga", "N", "Ga", "N", "Al", "N", "Al", "N", "Al", "N", "Al", "N", "Ga", "N", "Ga", "N", "Ga", "N", "Ga", "N", "Al", "N", "Al", "N", "Al", "N", "Al", "N", "Ga", "N", "Ga", "N", "Ga", "N", "Ga", "N", "Al", "Al", "Al", "Al", "N", "N", "N", "N", "N", "N", "N", "N", "Ga", "Ga", "Ga", "Ga", "Al", "Al", "Al", "N", "N", "Al", "N", "N", "N", "N", "N", "N", "Ga", "Ga", "Ga", "Ga", "B", "B", "B", "B", "B", "B", "B", "B", "B", "Nb", "Nb", "Nb", "Nb", "Nb", "Nb", "B", "B", "B", "B", "B", "B", "B", "B", "B", "B", "B", "B", "Nb", "Nb", "Nb", "Nb", "Nb", "Nb", "B", "B", "B", "B", "B", "B", "B", "B", "B", "B", "B", "B", "Nb", "Nb", "Nb", "Nb", "Nb", "Nb", "B", "B", "B", "B", "B", "B", "B", "B", "B", "B", "B", "B"], "cartesian_positions_angstrom": [[4.334, 0.307, -14.762], [1.188, 0.308, -14.77], [4.316, 3.671, -14.753], [1.175, 3.688, -14.761], [4.317, 7.145, -14.74], [1.174, 7.128, -14.752], [5.878, 5.402, -13.907], [2.733, 5.406, -13.891], [5.905, 1.973, -13.84], [2.76, 1.984, -13.829], [5.905, 8.838, -13.823], [2.76, 8.83, -13.814], [4.304, 5.405, -13.03], [1.144, 5.406, -12.999], [4.334, 1.993, -12.978], [1.191, 2.003, -12.982], [1.191, 8.815, -12.965], [4.334, 8.827, -12.96], [5.877, 3.786, -12.205], [5.875, 7.008, -12.179], [2.736, 3.815, -12.164], [2.735, 6.981, -12.134], [5.932, 0.334, -11.981], [2.794, 0.328, -11.986], [1.013, 5.386, -11.048], [5.943, 5.33, -10.542], [2.341, 5.381, -10.499], [1.256, 8.456, -10.489], [4.41, 8.37, -10.47], [4.431, 2.411, -10.452], [1.298, 2.372, -10.438], [4.427, 0.37, -10.397], [1.287, 0.364, -10.384], [4.966, 5.064, -8.809], [1.77, 5.054, -8.692], [4.684, 3.175, -8.661], [1.527, 3.156, -8.643], [4.652, 10.237, -8.529], [1.537, 8.359, -8.567], [4.687, 8.361, -8.557], [1.508, 10.238, -8.51], [3.32, 5.659, -7.774], [0.148, 5.664, -7.747], [3.129, 7.607, -7.745], [6.276, 7.614, -7.734], [3.089, 0.621, -7.668], [6.226, 0.618, -7.666], [3.117, 2.57, -7.708], [6.251, 2.564, -7.7], [3.137, -0.004, -5.881], [3.138, 8.296, -5.911], [3.176, 5.118, -5.93], [3.14, 3.223, -5.898], [-0.011, -0.003, -5.879], [-0.006, 8.299, -5.905], [0.017, 5.116, -5.92], [-0.007, 3.222, -5.892], [1.573, 7.647, -4.994], [1.573, 5.681, -4.994], [1.573, 2.55, -4.994], [1.573, 0.584, -4.994], [4.718, 7.647, -4.994], [4.718, 5.681, -4.994], [4.718, 2.55, -4.994], [4.718, 0.584, -4.994], [4.718, 0.012, -3.178], [4.718, 8.314, -3.178], [4.718, 5.109, -3.178], [4.718, 3.217, -3.178], [1.573, 0.012, -3.178], [1.573, 8.314, -3.178], [1.573, 5.109, -3.178], [1.573, 3.217, -3.178], [3.145, 7.647, -2.27], [3.145, 5.681, -2.27], [3.145, 2.55, -2.27], [3.145, 0.584, -2.27], [0.0, 7.647, -2.27], [0.0, 5.681, -2.27], [0.0, 2.55, -2.27], [0.0, 0.584, -2.27], [0.0, 0.012, -0.454], [0.0, 8.314, -0.454], [0.0, 5.109, -0.454], [0.0, 3.217, -0.454], [3.145, 0.012, -0.454], [3.145, 8.314, -0.454], [3.145, 5.109, -0.454], [3.145, 3.217, -0.454], [4.718, 7.647, 0.454], [4.718, 5.681, 0.454], [4.718, 2.55, 0.454], [4.718, 0.584, 0.454], [1.573, 7.647, 0.454], [1.573, 5.681, 0.454], [1.573, 2.55, 0.454], [1.573, 0.584, 0.454], [1.573, 0.012, 2.27], [1.573, 8.314, 2.27], [1.573, 5.109, 2.27], [1.573, 3.217, 2.27], [4.718, 0.012, 2.27], [4.718, 8.314, 2.27], [4.718, 5.109, 2.27], [4.718, 3.217, 2.27], [0.0, 7.647, 3.178], [0.0, 5.681, 3.178], [0.0, 2.55, 3.178], [0.0, 0.584, 3.178], [3.145, 7.647, 3.178], [3.145, 5.681, 3.178], [3.145, 2.55, 3.178], [3.145, 0.584, 3.178], [3.145, 0.012, 4.994], [3.145, 8.314, 4.994], [3.145, 5.109, 4.994], [3.145, 3.217, 4.994], [0.0, 0.012, 4.994], [0.0, 8.314, 4.994], [0.0, 5.109, 4.994], [0.0, 3.217, 4.994], [1.572, 7.649, 5.898], [1.571, 5.685, 5.893], [1.568, 2.556, 5.921], [1.572, 0.594, 5.892], [4.719, 7.649, 5.898], [4.72, 5.685, 5.893], [4.723, 2.556, 5.92], [4.719, 0.594, 5.892], [4.721, 5.107, 7.701], [1.57, 5.107, 7.701], [4.722, 10.219, 7.698], [1.57, 10.219, 7.698], [1.568, 8.319, 7.711], [4.723, 8.319, 7.711], [4.731, 3.216, 7.76], [1.559, 3.216, 7.761], [3.146, 5.682, 8.574], [3.146, 0.615, 8.58], [6.291, 0.625, 8.596], [6.291, 5.664, 8.603], [3.146, 7.639, 8.605], [6.291, 7.631, 8.619], [3.145, 2.57, 8.663], [6.291, 2.577, 8.733], [3.146, 10.228, 10.358], [0.0, 10.243, 10.374], [3.145, 5.132, 10.385], [3.146, 8.359, 10.391], [6.291, 8.368, 10.398], [6.291, 5.114, 10.43], [3.145, 3.229, 10.495], [6.291, 3.203, 10.677], [4.713, 5.814, 11.15], [1.578, 5.814, 11.15], [4.712, 0.549, 11.266], [1.58, 0.548, 11.266], [4.718, 7.839, 11.358], [1.573, 7.839, 11.358], [1.662, 2.56, 11.604], [4.628, 2.56, 11.604], [1.58, 9.985, 12.603], [4.713, 9.986, 12.602], [4.714, 6.021, 12.624], [1.579, 6.022, 12.624], [0.001, 9.823, 13.466], [3.147, 2.845, 13.501], [3.146, 9.781, 13.454], [0.001, 6.136, 13.483], [3.146, 6.188, 13.476], [4.719, 7.99, 14.25], [1.574, 7.99, 14.249], [1.59, 4.58, 14.441], [4.701, 4.582, 14.442], [4.702, 1.174, 14.456], [1.589, 1.175, 14.455], [3.147, 2.878, 15.252], [0.001, 9.674, 15.205], [0.0, 2.882, 15.217], [3.146, 9.686, 15.191], [0.001, 6.289, 15.209], [3.146, 6.273, 15.198], [4.719, 9.658, 16.11], [4.717, 6.294, 16.106], [4.729, 2.884, 16.151], [1.575, 9.657, 16.11], [1.577, 6.295, 16.106], [1.562, 2.884, 16.151], [3.148, 7.977, 16.958], [3.146, 4.583, 17.011], [3.146, 1.182, 17.017], [0.002, 7.982, 16.97], [0.002, 4.598, 17.018], [0.002, 1.166, 17.02], [4.72, 9.66, 17.884], [4.72, 6.297, 17.883], [4.72, 2.882, 17.903], [1.574, 9.66, 17.884], [1.574, 6.298, 17.883], [1.572, 2.883, 17.904], [3.147, 9.67, 18.786], [3.147, 6.286, 18.787], [3.145, 2.882, 18.796], [0.002, 9.672, 18.79], [0.002, 6.287, 18.788], [0.002, 2.883, 18.793], [1.572, 7.977, 19.686], [1.571, 4.595, 19.676], [1.57, 1.171, 19.676], [4.727, 7.977, 19.684], [4.72, 4.594, 19.676], [4.721, 1.171, 19.676], [3.148, 9.664, 20.558], [3.148, 6.293, 20.563], [3.143, 2.886, 20.559], [0.003, 9.665, 20.562], [0.003, 6.294, 20.566], [-0.001, 2.885, 20.559], [1.576, 9.671, 21.465], [1.577, 6.286, 21.474], [1.568, 2.885, 21.444], [4.723, 9.669, 21.462], [4.723, 6.287, 21.472], [4.717, 2.884, 21.436]]}}, {"contact_face": "(0001)", "contact_strains_percent": [1.4, -5.1], "area_angstrom2": 32.1, "formula": "Al18B32Ga18N38Nb20", "electron_barrier_eV": 1.04, "hole_barrier_eV": 3.15, "interface_energy_J_per_m2": 1.69, "rough_electron_barrier_at_the_opposite_face_eV": 1.35, "k_mesh": [6, 6, 1], "largest_force_eV_per_angstrom": 0.068, "relaxation_settled": true, "thickest_mixed_layer_angstrom": 0.0, "contact_atoms": 52, "contact_atoms_over_3.6_angstrom_from_the_semiconductors": 32, "structure_from_the_learned_potential": {"lattice_angstrom": [[3.145, 5.098, 0.0], [-3.145, 5.098, 0.0], [0.003, 2.523, 40.757]], "species": ["B", "B", "B", "B", "B", "B", "B", "B", "Nb", "Nb", "Nb", "Nb", "N", "N", "Ga", "Ga", "Al", "Al", "N", "N", "N", "N", "Ga", "Ga", "Al", "Al", "N", "N", "N", "N", "Ga", "Ga", "Al", "N", "Al", "N", "Ga", "N", "Ga", "N", "Al", "N", "Al", "N", "Ga", "N", "Ga", "N", "Al", "N", "Al", "N", "Ga", "N", "Ga", "N", "Al", "N", "Al", "N", "Ga", "N", "Ga", "N", "Al", "N", "Al", "N", "Ga", "N", "Ga", "N", "Al", "Al", "N", "N", "N", "N", "Ga", "Ga", "Al", "Al", "N", "N", "N", "N", "Nb", "Nb", "Nb", "Nb", "B", "B", "B", "B", "B", "B", "B", "B", "Nb", "Nb", "Nb", "Nb", "B", "B", "B", "B", "B", "B", "B", "B", "Nb", "Nb", "Nb", "Nb", "B", "B", "B", "B", "B", "B", "B", "B", "Nb", "Nb", "Nb", "Nb"], "cartesian_positions_angstrom": [[-0.005, 0.686, -16.54], [-0.005, 5.783, -16.54], [-1.577, 4.924, -16.534], [1.568, 4.924, -16.534], [-0.005, 2.366, -16.519], [-0.005, 7.464, -16.519], [1.568, 3.196, -16.479], [-1.578, 3.196, -16.479], [-0.003, 4.133, -14.962], [-0.003, 9.23, -14.962], [-1.578, 6.544, -14.831], [1.568, 6.544, -14.831], [-0.004, 0.549, -13.328], [-0.004, 5.646, -13.328], [-0.002, 7.615, -12.962], [-0.002, 2.517, -12.962], [-0.0, 5.093, -11.443], [-0.0, 10.19, -11.443], [0.001, 8.305, -11.241], [0.001, 3.208, -11.241], [1.572, 5.662, -10.517], [-1.573, 5.662, -10.517], [1.574, 7.609, -10.363], [-1.572, 7.609, -10.363], [1.573, 5.092, -8.645], [-1.573, 5.092, -8.645], [-1.573, 3.203, -8.597], [1.572, 3.203, -8.597], [-0.0, 0.575, -7.746], [-0.0, 5.672, -7.746], [-0.0, 7.635, -7.689], [-0.0, 2.538, -7.689], [0.001, 5.106, -5.9], [-0.0, 3.213, -5.9], [0.001, 0.008, -5.9], [-0.0, 8.31, -5.9], [-1.573, 2.55, -4.994], [1.573, 5.681, -4.994], [1.573, 2.55, -4.994], [-1.573, 5.681, -4.994], [1.573, 5.109, -3.178], [1.573, 3.217, -3.178], [-1.573, 5.109, -3.178], [-1.573, 3.217, -3.178], [0.0, 2.55, -2.27], [0.0, 0.584, -2.27], [0.0, 7.647, -2.27], [0.0, 5.681, -2.27], [0.0, 0.012, -0.454], [0.0, 8.314, -0.454], [0.0, 5.109, -0.454], [0.0, 3.217, -0.454], [1.573, 2.55, 0.454], [-1.573, 5.681, 0.454], [-1.573, 2.55, 0.454], [1.573, 5.681, 0.454], [-1.573, 5.109, 2.27], [-1.573, 3.217, 2.27], [1.573, 5.109, 2.27], [1.573, 3.217, 2.27], [0.0, 7.647, 3.178], [0.0, 5.681, 3.178], [0.0, 2.55, 3.178], [0.0, 0.584, 3.178], [0.0, 5.109, 4.994], [0.0, 3.217, 4.994], [0.0, 0.012, 4.994], [0.0, 8.314, 4.994], [-1.572, 2.559, 5.922], [1.572, 5.691, 5.871], [1.573, 2.559, 5.922], [-1.573, 5.691, 5.871], [1.574, 5.112, 7.629], [-1.572, 5.112, 7.629], [1.573, 3.221, 7.828], [-1.572, 3.221, 7.828], [0.0, 5.707, 8.475], [0.0, 0.609, 8.475], [0.001, 2.553, 8.762], [0.001, 7.65, 8.762], [0.002, 5.057, 10.155], [0.002, 10.154, 10.155], [0.002, 8.367, 10.759], [0.002, 3.269, 10.759], [1.574, 5.732, 10.988], [-1.571, 5.732, 10.988], [-1.573, 4.003, 12.298], [1.572, 4.003, 12.298], [-0.003, 6.67, 12.309], [-0.003, 1.572, 12.309], [1.572, 5.737, 13.948], [-1.574, 5.737, 13.948], [-0.001, 8.292, 13.955], [-0.0, 9.999, 13.956], [-0.001, 3.194, 13.955], [-0.0, 4.902, 13.956], [-1.574, 7.443, 13.991], [1.572, 7.443, 13.991], [1.572, 4.044, 15.649], [-0.0, 6.591, 15.652], [-0.0, 1.493, 15.652], [-1.573, 4.044, 15.649], [-0.001, 8.286, 17.381], [1.572, 5.736, 17.381], [-1.574, 5.736, 17.381], [-0.001, 3.188, 17.381], [-0.001, 9.994, 17.38], [1.572, 7.446, 17.382], [-1.574, 7.446, 17.382], [-0.001, 4.896, 17.38], [1.572, 4.045, 19.098], [-0.001, 6.592, 19.094], [-0.001, 1.495, 19.094], [-1.574, 4.045, 19.098], [-0.002, 8.284, 20.818], [1.571, 5.738, 20.82], [-1.574, 5.738, 20.82], [-0.002, 3.187, 20.818], [-0.002, 9.997, 20.82], [1.571, 7.444, 20.821], [-1.574, 7.444, 20.821], [-0.002, 4.899, 20.82], [1.571, 4.046, 22.539], [-0.002, 6.59, 22.563], [-0.002, 1.493, 22.563], [-1.574, 4.046, 22.539]]}, "structure_relaxed_in_r2scan": {"lattice_angstrom": [[3.145, 5.098, 0.0], [-3.145, 5.098, 0.0], [0.001, 2.481, 40.63]], "species": ["B", "B", "B", "B", "B", "B", "B", "B", "Nb", "Nb", "Nb", "Nb", "N", "N", "Ga", "Ga", "Al", "Al", "N", "N", "N", "N", "Ga", "Ga", "Al", "Al", "N", "N", "N", "N", "Ga", "Ga", "Al", "N", "Al", "N", "Ga", "N", "Ga", "N", "Al", "N", "Al", "N", "Ga", "N", "Ga", "N", "Al", "N", "Al", "N", "Ga", "N", "Ga", "N", "Al", "N", "Al", "N", "Ga", "N", "Ga", "N", "Al", "N", "Al", "N", "Ga", "N", "Ga", "N", "Al", "Al", "N", "N", "N", "N", "Ga", "Ga", "Al", "Al", "N", "N", "N", "N", "Nb", "Nb", "Nb", "Nb", "B", "B", "B", "B", "B", "B", "B", "B", "Nb", "Nb", "Nb", "Nb", "B", "B", "B", "B", "B", "B", "B", "B", "Nb", "Nb", "Nb", "Nb", "B", "B", "B", "B", "B", "B", "B", "B", "Nb", "Nb", "Nb", "Nb"], "cartesian_positions_angstrom": [[-0.001, 0.716, -16.549], [-0.001, 5.814, -16.549], [-1.574, 4.948, -16.536], [1.572, 4.948, -16.536], [-0.001, 2.399, -16.541], [-0.001, 7.496, -16.541], [1.572, 3.23, -16.494], [-1.574, 3.23, -16.494], [-0.001, 4.162, -14.968], [-0.001, 9.26, -14.968], [-1.574, 6.553, -14.826], [1.572, 6.553, -14.826], [-0.001, 0.545, -13.314], [-0.001, 5.642, -13.314], [-0.001, 7.637, -12.976], [-0.001, 2.54, -12.976], [-0.001, 5.1, -11.449], [-0.001, 10.197, -11.449], [-0.001, 8.314, -11.224], [-0.001, 3.216, -11.224], [1.572, 5.671, -10.494], [-1.573, 5.671, -10.494], [1.572, 7.621, -10.373], [-1.573, 7.621, -10.373], [1.572, 5.098, -8.657], [-1.573, 5.098, -8.657], [-1.573, 3.207, -8.581], [1.572, 3.207, -8.581], [-0.0, 0.579, -7.735], [-0.0, 5.677, -7.735], [-0.0, 7.638, -7.695], [-0.0, 2.541, -7.695], [-0.0, 5.106, -5.91], [-0.0, 3.212, -5.889], [-0.0, 0.008, -5.91], [-0.0, 8.31, -5.889], [-1.573, 2.55, -4.994], [1.573, 5.681, -4.994], [1.573, 2.55, -4.994], [-1.573, 5.681, -4.994], [1.573, 5.109, -3.178], [1.573, 3.217, -3.178], [-1.573, 5.109, -3.178], [-1.573, 3.217, -3.178], [0.0, 2.55, -2.27], [0.0, 0.584, -2.27], [0.0, 7.647, -2.27], [0.0, 5.681, -2.27], [0.0, 0.012, -0.454], [0.0, 8.314, -0.454], [0.0, 5.109, -0.454], [0.0, 3.217, -0.454], [1.573, 2.55, 0.454], [-1.573, 5.681, 0.454], [-1.573, 2.55, 0.454], [1.573, 5.681, 0.454], [-1.573, 5.109, 2.27], [-1.573, 3.217, 2.27], [1.573, 5.109, 2.27], [1.573, 3.217, 2.27], [0.0, 7.647, 3.178], [0.0, 5.681, 3.178], [0.0, 2.55, 3.178], [0.0, 0.584, 3.178], [0.0, 5.109, 4.994], [0.0, 3.217, 4.994], [0.0, 0.012, 4.994], [0.0, 8.314, 4.994], [-1.573, 2.562, 5.946], [1.573, 5.696, 5.857], [1.573, 2.562, 5.946], [-1.573, 5.696, 5.857], [1.573, 5.128, 7.637], [-1.573, 5.128, 7.637], [1.573, 3.232, 7.814], [-1.573, 3.232, 7.814], [-0.0, 5.73, 8.458], [-0.0, 0.632, 8.458], [-0.0, 2.57, 8.798], [-0.0, 7.667, 8.798], [-0.0, 5.066, 10.157], [-0.0, 10.163, 10.157], [-0.0, 8.367, 10.738], [-0.0, 3.269, 10.738], [1.572, 5.725, 10.972], [-1.573, 5.725, 10.972], [-1.573, 3.987, 12.284], [1.572, 3.987, 12.284], [-0.0, 6.671, 12.294], [-0.0, 1.573, 12.294], [1.572, 5.729, 13.927], [-1.573, 5.729, 13.927], [-0.0, 8.288, 13.924], [-0.0, 9.989, 13.958], [-0.0, 3.191, 13.924], [-0.0, 4.891, 13.958], [-1.573, 7.434, 13.995], [1.572, 7.434, 13.995], [1.572, 4.037, 15.667], [-0.0, 6.586, 15.637], [-0.0, 1.488, 15.637], [-1.573, 4.037, 15.667], [-0.0, 8.278, 17.343], [1.572, 5.733, 17.343], [-1.573, 5.733, 17.343], [-0.0, 3.181, 17.343], [-0.0, 9.987, 17.334], [1.572, 7.435, 17.341], [-1.573, 7.435, 17.341], [-0.0, 4.89, 17.334], [1.572, 4.034, 19.044], [-0.001, 6.579, 19.038], [-0.001, 1.481, 19.038], [-1.573, 4.034, 19.044], [-0.0, 8.28, 20.717], [1.572, 5.734, 20.732], [-1.573, 5.734, 20.732], [-0.0, 3.182, 20.717], [-0.0, 9.984, 20.721], [1.572, 7.436, 20.729], [-1.573, 7.436, 20.729], [-0.0, 4.886, 20.721], [1.572, 4.036, 22.392], [-0.0, 6.588, 22.404], [-0.0, 1.49, 22.404], [-1.573, 4.036, 22.392]]}}], "notes_on_the_results": {"notes": ["the search could add or remove atoms at the chemical potentials given, as if from a reservoir, and the interface energy includes what that gained; had the two crystals been their only source, with pure elements left over or the alloy's proportions shifted, the same cells would give 2.58 J/m², or less if those elements reacted in turn"]}, "run_times": ["structure search with the learned potential PET-MAD, 3 runs (117 to 224 atoms): 551 to 1,189 s each on 16 vCPUs (AMD EPYC).", "r²SCAN relaxation in our DFT code, 2 runs (126 to 224 atoms): 177 to 300 s each on 16 vCPUs (AMD EPYC).", "r²SCAN single point in our DFT code (224 atoms): 1,296 s on 16 vCPUs (AMD EPYC).", "r²SCAN single point in our DFT code (126 atoms): 146 s on 16 vCPUs (AMD EPYC)."]}